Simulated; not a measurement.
{"material": "amorphous Ta₀.₇Lu₀.₃O₂.₂ on SiGe", "family": "amorphous insulators on silicon, germanium and other cubic channels", "design": {"channel": "SiGe", "host": "Ta", "guest": "Lu", "share": 0.3, "nitrogen": 0}, "what": "one cell of amorphous Ta₀.₇Lu₀.₃O₂.₂", "formula": "Lu9Ta21O66", "method": "Quenched from the melt with the learned potential PET-MAD, which also gave the vibrations, and relaxed with its cell in r²SCAN (our DFT code). The gap with vibrations is from one snapshot, so its difference from the gap at rest is noisy. A gap is at Γ. It passes over one filled level for every 20 anions, and up to as many empty ones that are spread over fewer than ten atoms. The optical permittivity is from r²SCAN in VASP.", "check_against_measurements": {"summary": "This method failed its check, against internal photoemission from one group on 12 channels and photoemission from seven groups on silicon. Between channels, a change in the insulator's conduction edge over the channel's valence edge was 0.68 eV off (root mean square), where 0.5 was allowed and predicting no change gives 0.70. A change of insulator was 0.69 eV off for electrons, against 0.64, and 0.87 for holes, against 0.92. Without silica, both were about twice as far off as predicting no change. Against internal photoemission, the conduction edges of insulators other than silica lay 0.5 eV too low on silicon, on average, and 0.5 eV too high on germanium. Barriers for holes were 0.7 eV too high on average, and Al₂O₃'s and HfO₂'s on silicon 0.9 to 2.3 eV too high. Nine of the alloy channels weren't compared, SiGe among them. The channel's gap, which the barrier for electrons subtracts, is unchecked, as are the density, the permittivity and the bonds.", "properties": {}}, "caveats": ["By our own rule, a cell is partly crystallised if its cations' strongest Bragg peak is over half a perfect crystal's. Glassy ones have 0.15 to 0.4 of it, and some lie between.", "The hybrid's gaps of these glasses can miss those of real films by about 2 eV either way. Silica's is 9.9 eV against a measured 8.9 (Afanas'ev and Stesmans, 2000)."], "quench_ps": 14.1, "partly_crystallised": false, "density_g_cm3": 7.489, "optical_permittivity_zz": 3.756, "gap_ev": {"r2scan": 4.03, "hse06": 5.143, "dielectric_dependent_pbe0": 6.065, "dielectric_dependent_pbe0_with_vibrations": 5.669}, "cations": {"Lu": {"anions_around": 6.556, "median_bond_angstrom": 2.25}, "Ta": {"anions_around": 5.571, "median_bond_angstrom": 1.961}}, "largest_force_left_ev_angstrom": 0.056, "structure_from_learned_potential": {"lattice_angstrom": [[11.253, 0.0, 0.0], [0.0, 11.253, 0.0], [0.0, 0.0, 11.253]], "sites_fractional": [["Ta", 0.613, 0.5068, 0.5774], ["O", 0.1256, 0.4347, 0.4806], ["Ta", 0.8003, 0.8642, 0.8095], ["O", 0.5352, 0.7643, 0.3746], ["O", 0.5409, 0.7398, 0.0306], ["O", 0.7509, 0.8606, 0.4356], ["Ta", 0.214, 0.1825, 0.7054], ["Lu", 0.224, 0.8916, 0.6782], ["Ta", 0.0101, 0.6471, 0.7974], ["Ta", 0.5076, 0.4965, 0.1875], ["Ta", 0.1843, 0.9172, 0.1461], ["Ta", 0.4667, 0.0525, 0.098], ["Ta", 0.5887, 0.9163, 0.4543], ["O", 0.5213, 0.6293, 0.6672], ["O", 0.9113, 0.0552, 0.3139], ["O", 0.8306, 0.0079, 0.7172], ["O", 0.2601, 0.7811, 0.5152], ["O", 0.4111, 0.201, 0.0219], ["Lu", 0.7464, 0.0094, 0.2349], ["O", 0.8525, 0.1001, 0.101], ["O", 0.398, 0.4025, 0.8122], ["O", 0.4376, 0.4063, 0.3031], ["O", 0.6555, 0.5925, 0.2247], ["O", 0.4087, 0.9348, 0.4105], ["O", 0.446, 0.4526, 0.57], ["O", 0.0577, 0.1897, 0.1186], ["Ta", 0.933, 0.138, 0.71], ["O", 0.2171, 0.049, 0.5213], ["O", 0.0689, 0.207, 0.3779], ["Ta", 0.3513, 0.7361, 0.3731], ["O", 0.0393, 0.504, 0.8738], ["O", 0.5615, 0.9353, 0.6089], ["O", 0.4556, 0.9618, 0.9632], ["O", 0.0844, 0.0451, 0.6997], ["O", 0.2108, 0.3863, 0.0481], ["Ta", 0.9998, 0.324, 0.4973], ["O", 0.9953, 0.8423, 0.5183], ["O", 0.709, 0.1648, 0.9373], ["O", 0.6226, 0.0643, 0.3881], ["O", 0.6697, 0.3775, 0.957], ["Ta", 0.3016, 0.0564, 0.379], ["O", 0.0225, 0.9084, 0.1352], ["O", 0.2921, 0.2734, 0.6003], ["O", 0.4331, 0.6481, 0.2229], ["Lu", 0.8045, 0.4965, 0.3645], ["O", 0.217, 0.2608, 0.8557], ["O", 0.7684, 0.2245, 0.2612], ["Lu", 0.0463, 0.3369, 0.9678], ["O", 0.3838, 0.2, 0.3774], ["O", 0.1555, 0.9995, 0.3044], ["Ta", 0.946, 0.2123, 0.2446], ["O", 0.3821, 0.8421, 0.7838], ["O", 0.1666, 0.0165, 0.0076], ["O", 0.7444, 0.8208, 0.1877], ["O", 0.6272, 0.3688, 0.1791], ["O", 0.0604, 0.2709, 0.6602], ["O", 0.7873, 0.7813, 0.6642], ["Ta", 0.5971, 0.7554, 0.1905], ["O", 0.2738, 0.8078, 0.0359], ["O", 0.2904, 0.5856, 0.4028], ["O", 0.9713, 0.6305, 0.6361], ["O", 0.3683, 0.6271, 0.8729], ["Ta", 0.9946, 0.0462, 0.0122], ["O", 0.6631, 0.4276, 0.7092], ["Ta", 0.4003, 0.7765, 0.9366], ["Ta", 0.6734, 0.2845, 0.8149], ["O", 0.5549, 0.1882, 0.7573], ["O", 0.7225, 0.6159, 0.5049], ["Lu", 0.1225, 0.6271, 0.5085], ["O", 0.3287, 0.0342, 0.1907], ["O", 0.6491, 0.8908, 0.8523], ["Lu", 0.5051, 0.0059, 0.7752], ["O", 0.8714, 0.4152, 0.5288], ["Lu", 0.0279, 0.0209, 0.4541], ["Lu", 0.313, 0.3887, 0.4507], ["O", 0.8763, 0.7147, 0.8672], ["O", 0.321, 0.0555, 0.7341], ["Ta", 0.384, 0.5433, 0.7215], ["O", 0.2379, 0.5704, 0.657], ["O", 0.9339, 0.6375, 0.4047], ["O", 0.9893, 0.1657, 0.886], ["O", 0.4397, 0.4568, 0.0429], ["O", 0.9406, 0.3686, 0.3204], ["O", 0.5394, 0.9241, 0.1926], ["Ta", 0.3398, 0.3404, 0.9627], ["O", 0.1238, 0.7663, 0.7848], ["O", 0.6426, 0.4023, 0.4424], ["O", 0.8826, 0.3316, 0.0832], ["Ta", 0.858, 0.7452, 0.5142], ["Ta", 0.7293, 0.2633, 0.0767], ["Lu", 0.5835, 0.2563, 0.3333], ["O", 0.9136, 0.9375, 0.9191], ["O", 0.9146, 0.1562, 0.5421], ["O", 0.603, 0.139, 0.1509], ["O", 0.2476, 0.7948, 0.2631], ["O", 0.8257, 0.2629, 0.7496]]}, "structure_after_r2scan": {"lattice_angstrom": [[11.198, 0.032, -0.027], [0.032, 11.25, 0.114], [-0.027, 0.114, 11.319]], "sites_fractional": [["Ta", 0.6084, 0.5083, 0.575], ["O", 0.1255, 0.4351, 0.4824], ["Ta", 0.8031, 0.8606, 0.8087], ["O", 0.5365, 0.7622, 0.3784], ["O", 0.5427, 0.7386, 0.0344], ["O", 0.7513, 0.8611, 0.4336], ["Ta", 0.2128, 0.185, 0.7119], ["Lu", 0.2289, 0.8939, 0.6758], ["Ta", 0.0188, 0.6457, 0.7933], ["Ta", 0.5062, 0.4978, 0.1877], ["Ta", 0.1835, 0.9158, 0.1475], ["Ta", 0.4679, 0.0522, 0.0978], ["Ta", 0.5871, 0.9165, 0.4551], ["O", 0.5162, 0.6324, 0.6598], ["O", 0.9117, 0.0572, 0.3154], ["O", 0.8359, 0.0051, 0.7168], ["O", 0.2648, 0.7787, 0.5156], ["O", 0.4125, 0.2033, 0.0237], ["Lu", 0.7478, 0.0069, 0.2385], ["O", 0.8494, 0.1009, 0.1022], ["O", 0.397, 0.4056, 0.8142], ["O", 0.435, 0.4058, 0.3012], ["O", 0.6566, 0.5904, 0.229], ["O", 0.41, 0.9348, 0.4057], ["O", 0.4402, 0.4539, 0.5721], ["O", 0.0552, 0.1883, 0.1192], ["Ta", 0.9337, 0.1387, 0.7109], ["O", 0.2191, 0.0377, 0.5173], ["O", 0.0717, 0.2079, 0.3773], ["Ta", 0.3533, 0.7341, 0.3748], ["O", 0.0466, 0.5023, 0.8726], ["O", 0.5606, 0.9369, 0.6084], ["O", 0.4611, 0.9631, 0.9639], ["O", 0.0884, 0.0477, 0.6999], ["O", 0.2091, 0.3845, 0.0506], ["Ta", 0.0008, 0.3226, 0.496], ["O", 0.9976, 0.839, 0.5131], ["O", 0.7038, 0.1649, 0.9379], ["O", 0.6227, 0.0647, 0.3876], ["O", 0.6668, 0.3776, 0.9543], ["Ta", 0.3001, 0.0562, 0.3751], ["O", 0.0207, 0.9045, 0.1357], ["O", 0.2888, 0.2706, 0.6006], ["O", 0.4344, 0.6493, 0.2254], ["Lu", 0.8026, 0.4983, 0.3637], ["O", 0.2168, 0.2636, 0.8592], ["O", 0.7677, 0.2271, 0.261], ["Lu", 0.0476, 0.3346, 0.9669], ["O", 0.3824, 0.1997, 0.3788], ["O", 0.1527, 0.9998, 0.301], ["Ta", 0.9454, 0.2145, 0.2441], ["O", 0.3861, 0.8461, 0.785], ["O", 0.1644, 0.019, 0.0109], ["O", 0.7475, 0.8199, 0.1891], ["O", 0.6246, 0.3689, 0.1765], ["O", 0.0578, 0.2734, 0.663], ["O", 0.7895, 0.7823, 0.6625], ["Ta", 0.5994, 0.7551, 0.1932], ["O", 0.2758, 0.8095, 0.0366], ["O", 0.2907, 0.5839, 0.4043], ["O", 0.9721, 0.6305, 0.6348], ["O", 0.3717, 0.6306, 0.8717], ["Ta", 0.9907, 0.044, 0.0148], ["O", 0.6598, 0.4301, 0.708], ["Ta", 0.4024, 0.7781, 0.9378], ["Ta", 0.67, 0.2846, 0.8133], ["O", 0.5528, 0.1905, 0.7521], ["O", 0.7222, 0.6163, 0.5053], ["Lu", 0.1218, 0.6284, 0.506], ["O", 0.33, 0.0327, 0.1903], ["O", 0.6509, 0.8847, 0.8503], ["Lu", 0.5084, 0.0067, 0.7755], ["O", 0.8704, 0.4116, 0.5258], ["Lu", 0.0291, 0.0199, 0.4548], ["Lu", 0.3126, 0.386, 0.4509], ["O", 0.8841, 0.7112, 0.8627], ["O", 0.3226, 0.0586, 0.7356], ["Ta", 0.381, 0.5469, 0.7217], ["O", 0.2303, 0.5735, 0.6638], ["O", 0.9333, 0.6362, 0.405], ["O", 0.9878, 0.163, 0.8854], ["O", 0.4366, 0.4622, 0.0437], ["O", 0.9404, 0.3696, 0.3191], ["O", 0.5394, 0.9219, 0.1954], ["Ta", 0.3398, 0.3439, 0.9659], ["O", 0.1265, 0.7706, 0.7817], ["O", 0.6382, 0.4044, 0.4411], ["O", 0.8809, 0.3308, 0.0814], ["Ta", 0.858, 0.7439, 0.5139], ["Ta", 0.7267, 0.2638, 0.0752], ["Lu", 0.5834, 0.2561, 0.3333], ["O", 0.9102, 0.9356, 0.9232], ["O", 0.918, 0.1569, 0.5421], ["O", 0.6037, 0.1374, 0.1521], ["O", 0.2466, 0.7934, 0.2651], ["O", 0.8208, 0.26, 0.7464]]}, "run_times": ["r²SCAN and HSE06 on the channel's crystal in our DFT code (8 atoms): 40 s on 16 vCPUs (AMD EPYC).", "melt, quench and vibrations of the glass with PET-MAD, 5 runs (96 atoms): 981 to 3,598 s each on 4 vCPUs (AMD EPYC, Intel Xeon).", "r²SCAN relaxation of the glass in our DFT code, 5 runs (96 atoms): 207 to 606 s each on 16 vCPUs (AMD EPYC, Intel Xeon).", "levels of the glass in our DFT code, once with HSE06 and twice with dielectric-dependent PBE0, 5 runs (96 atoms): 291 to 704 s each on 16 vCPUs (AMD EPYC, Intel Xeon).", "melt and quench of the insulator on the channel with PET-MAD, 10 runs (219 atoms): 539 to 1,274 s each on 16 vCPUs (Intel Xeon).", "r²SCAN relaxation of the stack in our DFT code, 10 runs (219 atoms): 203 to 470 s each on 16 vCPUs (AMD EPYC, Intel Xeon).", "melt, quench and vibrations of the glass with PET-MAD, with no result as it passed its time limit: 14,404 s on 4 vCPUs (Intel Xeon)."]}